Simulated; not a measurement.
{"formula": "BiIrTe", "space_group": "P2_1/c", "property": "optical response and colour of a metal", "method": {"name": "r²SCAN+rVV10", "program": "dft", "known_error": "In our tests on 21 metals, its reflectance near 633 nm missed the measured one by 4 percentage points in the median, but by 19 to 28 in copper, TiN and AuAl₂, and in an earlier test by 38 in VN."}, "notes": ["The spectrum is that of independent particles, without local fields or spin–orbit coupling. The free electrons' damping isn't calculated, but taken as 0.1 eV. The transitions between bands are smeared by 0.1 eV, and their lifetimes, which would smooth peaks and dips, are left out.", "A reflectance is a flat surface's at normal incidence, and the colour is that of its mirror reflection in daylight. They and ε are means over polarisations. The film is free-standing and has that mean ε, and the sunlight is AM1.5G. The sphere is far smaller than the wavelength, and a value for a range is a mean over photon energy.", "The lowest plasmon is taken as the first energy at which ε₁ rises through zero with an ε₂ under 2, or under 5 if that zero is sharp. The strongest peak of energy loss can lie far higher. Over 8 eV ε₁ often grazes zero, so the plasmon can be many eV wide, and another zero could have counted. Its energy hasn't been tested against measurement."], "structure": {"cell": {"a": 6.806, "b": 6.533, "c": 6.808, "beta": 105.6}, "sites": [["Bi", "4e", 0.1378, 0.1383, 0.3628], ["Ir", "4e", 0.259, 0.507, 0.253], ["Te", "4e", 0.3582, 0.6296, 0.641]], "relaxed_in": "r²SCAN+rVV10", "starting_structure": "a calculated one from the Alexandria database"}, "values": {"unscreened_plasma_energy_of_free_electrons_eV": 1.61, "least_unscreened_plasma_energy_over_polarisations_eV": 1.32, "polarisation_of_plasmon_and_onset": "in the direction in which the crystal conducts best", "lowest_plasmon_eV": 18.7, "interband_onset_eV": null, "reflectance_percent": {"450 nm": 52, "550 nm": 50, "633 nm": 51, "650 nm": 51}, "permittivity_at_633_nm": {"ε1": 19, "ε2": 22}, "interband_ε2": {"0.5 eV": 0.68, "0.75 eV": 1.3, "1 eV": 4.5, "1.25 eV": 10, "1.5 eV": 19, "2 eV": 22, "3 eV": 21, "5 eV": 11}, "colour_CIELAB": {"L*": 76, "a*": 0, "b*": -1, "C*": 1}, "sunlight_absorbed_by_an_opaque_piece_percent": 51, "daylight_through_a_10_nm_film_percent": 18, "width_of_hyperbolic_range_eV": 0.0, "absorption_of_a_small_sphere_in_water_um2_per_um3": {"400 to 700 nm": 7.9, "700 to 1350 nm": 1.7}, "mean_interband_ε2_from_800_to_2500_nm": 7.0}, "ground_state": {"method": "r²SCAN+rVV10", "program": "dft", "energy_above_hull_meV_per_atom": 18, "magnetic_order": "none"}, "notes_on_the_results": {"notes": ["The free electrons' plasma energy is 1.61 eV (1.9 at 48° from a, 1.6 along b and 1.3 at 33° from c). The plasmon is given for light polarised in the direction in which the crystal conducts best. That polarisation's ε₁ first rises through zero at 0.39 eV, but with an ε₂ of 7.1 that is too damped to count as a plasmon. The lowest zero that is sharp, or has little loss, is the plasmon at 18.70 eV.", "Up to 8 eV, the mean ε₂ of the transitions between bands has a local peak of 23 at 2.5 eV. For light polarised in the direction in which the crystal conducts best, the ε₂ of the transitions between bands is already over 1 at 0.3 eV, the lowest energy that is looked at, so no onset is given. A clear window, in which it stays under 1 just above the plasmon, is looked for only where the plasmon lies under 5 eV.", "At 633 nm, depending on the polarisation, the reflectance runs from 50 to 52%, a contrast of 2 points.", "The absorption of a small sphere of it in water has no strong, clear peak between 0.5 and 5 eV, but rises to 51 μm² per μm³ by 5 eV. The sphere's plasmon needs ε₁ near −3.5 and a small ε₂.", "From 3.66 eV to 3.88 eV, ε₁ is negative for one polarisation and positive for another, and that is the widest of several such stretches. But to count as hyperbolic it has to be larger in size than ε₂ in both, and no such range is 0.05 eV wide. Within that stretch it comes nearest at 3.80 eV, where ε is −0.79 + 16i at 48° from c and 1.1 + 19i along b.", "The remaining notes are on the crystal's structure and ground state.", "The crystal lies 18 meV per atom above another structure of this formula, one from the Materials Project in space group P2_13.", "Spin–orbit coupling takes the ground state's density of states at the Fermi level from 0.13 to 0.09 per eV per atom."]}, "run_times": {"this_property": ["r²SCAN+rVV10 single point with independent-particle optics (12 atoms, 224 k-points, 199 bands, k·p interpolation between the k-points): 2.0 min on 16 vCPUs (Intel Xeon)."]}}